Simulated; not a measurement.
{"formula": "SiCH2Cl3", "space_group": "P2_1/c", "property": "orbital make-up of the electronic states", "method": {"name": "r²SCAN+rVV10, with Löwdin's projections of the states", "program": "our DFT code", "known_error": "In our tests on 61 crystals, our DFT code and VASP agreed within 0.05 eV on a centre and 1 point on a share nine times in ten, but another choice of orbitals often changes a share by 10 to 60% of itself, and typically moves a centre by 0.1 eV, or by 0.3 for an early metal's d and 0.7 for a metal's p."}, "notes": ["Our DFT code projects the states on free atoms' orbitals, made orthogonal by Löwdin's method, and our own script averages over energy, so counts and shares are approximate.", "A shell's centre is the mean energy of the middle 80% of its filled states, over all its element's atoms, and its marks are the means around their 10% and 90% points. Its count includes its share of the bonds, so a formally empty shell has one too.", "Energies are from the valence-band top, and states are counted down to −12 eV, or −17 for Si 3p, C 2p and Cl 3p. A shell may have gaps between its marks, so its centre is a mean and needn't be a level. Weight in a distant band can pull a mark far out, and the centre too.", "The shares of the highest filled and the lowest empty state are means over any states that are degenerate with them. Those within 0.3 eV can differ, since a flatter band nearby can outweigh that state.", "The remaining notes are on the crystal's structure and ground state.", "In a crystal of molecules, the gap in r²SCAN+rVV10 was typically 35 to 45% narrower than by G₀W₀ in our tests."], "caution": "Some of these results are doubtful; see the notes after them.", "structure": {"cell": {"a": 6.087, "b": 9.312, "c": 11.007, "beta": 122.64}, "sites": [["Si", "4e", 0.1979, 0.1592, 0.3415], ["C", "4e", 0.3637, 0.0199, 0.4831], ["H", "4e", 0.2355, 0.5743, 0.9468], ["H", "4e", 0.3736, 0.0603, 0.5795], ["Cl", "4e", 0.1646, 0.6989, 0.1981], ["Cl", "4e", 0.1603, 0.0967, 0.1538], ["Cl", "4e", 0.4033, 0.1534, 0.9019]], "relaxed_in": "r²SCAN+rVV10", "starting_structure": "a measured one from the Crystallography Open Database"}, "values": {"filled_shells": {"Si 3p": {"electrons_per_atom": 1.9, "centre_eV": null, "lower_mark_eV": null, "upper_mark_eV": -2.1}, "C 2p": {"electrons_per_atom": 3.5, "centre_eV": -3.37, "lower_mark_eV": null, "upper_mark_eV": -0.7}, "H 1s": {"electrons_per_atom": 0.7, "centre_eV": -4.12, "lower_mark_eV": -9.6, "upper_mark_eV": -1.7}, "Cl 3p": {"electrons_per_atom": 5.4, "centre_eV": -1.84, "lower_mark_eV": -4.5, "upper_mark_eV": -0.6}}, "shares_within_0.3_eV_of_the_valence_band_top_percent": {"Cl 3p": 45, "C 2p": 37, "Si 3p": 6, "H 1s": 5, "the rest": 7}, "shares_within_0.3_eV_of_the_conduction_band_bottom_percent": {"Cl 3p": 26, "Si 3p": 17, "H 1s": 3, "C 2p": 2, "the rest": 52}, "shares_of_the_highest_filled_state_percent": {"Cl 3p": 48, "C 2p": 37, "Si 3p": 5, "H 1s": 4, "the rest": 6}, "shares_of_the_lowest_empty_state_percent": {"Cl 3p": 22, "Si 3p": 15, "H 1s": 8, "C 2p": 2, "the rest": 53}}, "ground_state": {"method": "r²SCAN+rVV10", "program": "our DFT code", "energy_above_hull_meV_per_atom": 8, "magnetic_order": "none"}, "notes_on_the_results": {"notes": ["Part of Si 3p lies far down, among the s bands, which pull its lower mark down to −14.4 eV, and can pull its centre too, which comes out at −6.94 eV, so neither is given as a value.", "Part of C 2p lies far down, among the s bands, which pull its lower mark down to −6.9 eV, so that isn't given as a value.", "The rest of the states lies in shells that aren't named, such as most elements' outer s, or in no orbital, as between the atoms. At the conduction-band bottom it is so large that the named shells are a poor description."]}, "run_times": {"this_property": ["Our DFT code, r²SCAN+rVV10 single point with density of states (28 atoms, 36 k-points, 324-point k-mesh for the density of states): 40 s on 16 vCPUs (AMD EPYC)."]}}